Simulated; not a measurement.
{"material": "amorphous W₅₇Cu₄₃", "family": "amorphous metals", "design": {"base": "W", "second": "Cu", "second_percent": 43, "third": null, "third_percent": 0, "fourth": null, "fourth_percent": 0}, "nominal_atomic_percent": {"Cu": 43.0, "W": 57.0}, "method": "One cell of this glass, which learned potentials quenched from the melt and DFT then relaxed. One cell's values scatter about the glass's. So fast a quench leaves more disorder than a real glass has, and the composition may really crystallise or unmix. VASP then calculated the cells in r²SCAN at one k-point, without spin. A cell counts as relaxed if no force is over 0.15 eV/Å. For the moduli, our DFT code relaxed the atoms of this cell further, to a tolerance of 0.01 eV/Å, in r²SCAN at one k-point, at VASP's volume and with spin treated as in VASP. No atom moved by more than 0.05 Å. Our DFT code then relaxed the atoms again under each of six strains, at ±1%. A cell gives no moduli if an atom then moves by over 0.15 Å. One k-point is coarse for a metal, so a finer mesh could move the moduli either way. The moduli are Voigt's averages, an upper bound. Neighbours are counted within the mean of their solid-angle shells, and their means are over the atoms. The mean bond length averages each kind of bond's median. The formation energy is from the elements' crystals and molecules, whose runs had their own cutoff and k-meshes, with no correction.", "check_against_measurements": {"summary": "Against measurements on amorphous metals, this method's mean error, and its root-mean-square error in a change, were: density 3% high and 9% (31 cases); Young's modulus 9% low and 17% (58 cases, and 2 with no value). Over amorphous materials of all sorts, they were 1% high and 2% for 50 bond lengths, and 1% high and 13% for 53 coordination numbers. No formation energy or thermal conductivity was compared. Magnetisations were compared almost only for alloys rich in Fe, Co and Ni. The spins start parallel, so a dilute alloy can keep a moment here and really be no ferromagnet, as Co₄₅Y₅₅ did, with 0.12 T. Moduli for which DFT relaxed the atoms under strain, as here, weren't compared with measurements. In those that were, a learned potential proposed how the atoms shift, which relaxes them less fully, and so gives stiffer values. So this record's method is probably further below measured moduli, on average, than that comparison shows.", "properties": {"density": {"bar": "missed, with an error in a change of 9%, against a bar of 5.5% and 80% for predicting no change", "least_change_taken_as_resolved": "10%"}, "Young's modulus": {"bar": "unchecked", "least_change_taken_as_resolved": "22%"}}}, "caution": "Some of these results are doubtful; see the notes after them.", "atoms_in_the_cell": {"Cu": 42, "W": 56}, "density_g_per_cm3": 15.245, "youngs_modulus_gpa": 131.127, "mean_coordination": 12.306, "mean_bond_length_angstrom": 2.74, "formation_energy_ev_per_atom": 0.4, "bulk_modulus_gpa": 220.814, "shear_modulus_gpa": 46.797, "failures": [], "structure_from_the_learned_potential": {"cubic_cell_side_angstrom": 11.213, "positions_angstrom": {"Cu": [[6.333, 5.797, 4.216], [9.472, 6.339, 5.656], [5.174, 7.819, 4.041], [2.412, 3.342, 5.799], [8.181, 8.778, 1.128], [4.397, 4.584, 4.915], [2.379, 0.153, 8.331], [3.397, 7.016, 5.557], [6.815, 9.319, 2.888], [5.147, 2.944, 2.56], [4.868, 5.105, 8.745], [5.597, 6.336, 6.641], [7.88, 3.098, 7.738], [6.632, 1.053, 3.341], [7.633, 4.87, 6.005], [2.118, 5.309, 4.096], [4.575, 5.323, 2.67], [7.192, 5.308, 8.475], [0.399, 3.678, 2.895], [0.029, 0.261, 8.565], [7.352, 2.412, 1.521], [0.144, 10.834, 10.894], [7.596, 7.93, 4.824], [0.997, 2.04, 7.298], [7.161, 3.433, 3.907], [5.47, 3.293, 0.176], [3.151, 2.285, 0.915], [0.188, 4.103, 6.081], [7.697, 0.01, 1.526], [6.817, 4.801, 1.838], [5.694, 3.657, 6.745], [8.809, 10.376, 10.675], [5.194, 0.809, 1.298], [3.331, 5.062, 7.016], [9.441, 3.771, 4.613], [2.519, 4.72, 1.544], [9.826, 2.438, 6.512], [10.931, 5.541, 4.143], [8.671, 6.459, 1.214], [8.532, 5.752, 3.47], [5.911, 3.022, 9.065], [6.958, 5.624, 10.818]], "W": [[0.98, 7.789, 4.175], [8.659, 0.772, 8.402], [9.66, 5.116, 7.884], [9.424, 3.9, 1.675], [3.053, 9.326, 4.51], [9.46, 1.562, 3.323], [1.133, 4.647, 8.607], [8.656, 10.423, 4.135], [5.919, 9.791, 0.06], [7.657, 10.106, 6.481], [0.561, 3.725, 0.273], [0.466, 10.447, 4.039], [5.981, 7.368, 1.356], [9.778, 9.484, 8.474], [4.44, 5.829, 0.06], [4.778, 1.935, 5.068], [10.023, 5.479, 10.463], [8.259, 3.475, 10.384], [8.239, 7.703, 9.984], [10.152, 8.681, 5.937], [0.77, 1.219, 1.742], [0.655, 1.784, 4.649], [6.823, 9.986, 8.88], [7.91, 7.602, 7.421], [3.624, 8.26, 11.157], [1.074, 6.417, 6.461], [10.386, 2.844, 9.017], [10.326, 0.025, 6.158], [2.979, 0.447, 3.006], [2.778, 2.9, 3.416], [5.627, 0.748, 7.351], [10.083, 10.411, 1.836], [4.398, 9.556, 2.215], [4.432, 1.08, 9.905], [3.088, 3.917, 10.1], [2.767, 0.467, 5.834], [4.081, 9.721, 8.928], [1.426, 9.122, 9.637], [9.848, 8.07, 3.091], [1.354, 9.182, 1.656], [2.937, 7.059, 8.578], [7.597, 1.428, 5.679], [2.837, 10.895, 0.221], [3.494, 2.518, 7.936], [1.479, 1.8, 10.069], [11.062, 7.235, 8.568], [2.94, 7.224, 2.364], [0.185, 6.216, 1.754], [1.608, 6.475, 10.837], [7.022, 1.099, 10.468], [10.536, 8.235, 0.097], [5.669, 7.466, 9.301], [5.056, 8.91, 6.665], [5.434, 10.564, 4.76], [1.663, 9.107, 6.869], [9.691, 1.609, 0.334]]}}, "structure_relaxed_by_dft": {"cubic_cell_side_angstrom": 11.219, "positions_angstrom": {"Cu": [[6.354, 5.868, 4.141], [9.463, 6.362, 5.546], [5.174, 7.853, 4.083], [2.437, 3.399, 5.865], [8.149, 8.795, 1.098], [4.416, 4.617, 4.987], [2.369, 0.139, 8.292], [3.447, 7.002, 5.663], [6.812, 9.367, 2.925], [5.114, 2.938, 2.452], [5.076, 4.832, 8.908], [5.552, 6.249, 6.767], [8.048, 3.293, 7.582], [6.551, 1.005, 3.323], [7.569, 5.031, 5.995], [2.171, 5.325, 4.108], [4.543, 5.293, 2.723], [7.305, 5.372, 8.552], [0.4, 3.678, 2.806], [11.148, 0.322, 8.649], [7.363, 2.431, 1.559], [0.181, 10.807, 10.927], [7.684, 7.919, 4.706], [0.997, 2.002, 7.304], [6.96, 3.431, 4.043], [5.537, 3.337, 11.205], [3.108, 2.34, 0.916], [0.185, 4.083, 6.145], [7.695, 0.002, 1.559], [6.803, 4.786, 1.859], [5.748, 3.587, 6.694], [8.871, 10.391, 10.649], [5.127, 0.792, 1.285], [3.395, 5.043, 7.221], [9.324, 3.8, 4.61], [2.526, 4.712, 1.554], [9.838, 2.393, 6.397], [11.007, 5.46, 4.189], [8.672, 6.506, 1.19], [8.582, 5.739, 3.383], [6.158, 2.69, 8.834], [7.005, 5.647, 10.88]], "W": [[1.005, 7.768, 4.191], [8.542, 0.872, 8.388], [9.718, 5.312, 7.824], [9.454, 3.908, 1.519], [3.055, 9.316, 4.565], [9.473, 1.568, 3.383], [1.059, 4.718, 8.655], [8.715, 10.41, 4.116], [5.917, 9.801, 0.068], [7.642, 10.084, 6.428], [0.574, 3.789, 0.209], [0.432, 10.444, 4.041], [5.958, 7.369, 1.497], [9.777, 9.511, 8.422], [4.484, 5.846, 0.097], [4.742, 1.949, 5.021], [9.983, 5.507, 10.447], [8.254, 3.396, 10.338], [8.27, 7.732, 9.904], [10.18, 8.655, 5.959], [0.71, 1.216, 1.747], [0.656, 1.831, 4.638], [6.882, 9.932, 8.904], [7.853, 7.602, 7.337], [3.635, 8.274, 0.004], [1.116, 6.412, 6.479], [10.372, 2.885, 8.919], [10.313, 0.016, 6.194], [2.894, 0.432, 2.96], [2.78, 2.893, 3.461], [5.521, 0.565, 7.32], [10.061, 10.418, 1.82], [4.401, 9.585, 2.248], [4.364, 1.217, 9.944], [3.038, 4.007, 10.103], [2.674, 0.455, 5.748], [4.157, 9.777, 9.013], [1.489, 9.132, 9.634], [9.905, 8.083, 3.047], [1.391, 9.201, 1.701], [2.95, 7.084, 8.666], [7.52, 1.356, 5.676], [2.816, 10.929, 0.189], [3.527, 2.511, 7.971], [1.42, 1.793, 10.09], [11.134, 7.311, 8.622], [2.942, 7.233, 2.378], [0.16, 6.228, 1.775], [1.6, 6.517, 10.911], [7.013, 1.044, 10.556], [10.548, 8.241, 0.104], [5.602, 7.394, 9.271], [5.13, 8.809, 6.783], [5.352, 10.554, 4.832], [1.623, 9.113, 6.822], [9.684, 1.572, 0.305]]}}, "notes_on_the_results": {"known_limit": "A later test found that the cells of amorphous W₅₇Cu₄₃ have partly unmixed. On average, W is 74% of the atoms in a cell's richer half and 42% in the other, where a random mix would give about 65% and 49%. The means over the cells may therefore depend on their size, and needn't be a uniform film's."}, "run_times": ["tight r²SCAN relaxation in our DFT code, 6 runs (98 to 102 atoms): 41 to 365 s each on 16 vCPUs (AMD EPYC).", "r²SCAN relaxations in our DFT code at a strain of each sign, 17 runs (98 to 102 atoms): 66 to 178 s each on 16 vCPUs (AMD EPYC)."]}